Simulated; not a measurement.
{"formula": "K2Cd2SnTe4", "space_group": "C2/m", "property": "band gap", "method": {"name": "HSE06, without phonons or spin–orbit coupling, but for the values that name the coupling", "program": "dft", "known_error": "In our tests on 150 semiconductors to which it gave 1 to 4 eV, HSE06 missed the measured gap by 0.3 eV on average, and was up to about 1 eV too narrow in ionic ones."}, "notes": ["HSE06's band edges were sought on its k-mesh, at points where the ground state's bands lie at or near their edges, and where its own levels pointed to a narrower gap. So a place that symmetry doesn't fix is usually taken from those bands, and is only rough.", "The change that spin–orbit coupling makes to the gap is from HSE06 made self-consistent with it.", "Coordinates of k are in the reciprocal axes of the conventional cell."], "structure": {"cell": {"a": 16.891, "b": 4.573, "c": 8.484, "beta": 110}, "sites": [["K", "4i", 0.1246, 0, 0.5552], ["Cd", "4i", 0.3291, 0, 0.0188], ["Sn", "2a", 0, 0, 0], ["Te", "4i", 0.2062, 0, 0.1999], ["Te", "4i", 0.4885, 0, 0.2558]], "relaxed_in": "r²SCAN+rVV10", "starting_structure": "a calculated one from the Alexandria database"}, "values": {"band_gap_eV": 1.44, "gap_type": "indirect", "valence_top_at": "near k = (0.46, 0.18, −0.5)", "conduction_bottom_at": "near k = (0.19, 0, −0.03)", "least_direct_gap_eV": 1.73, "least_direct_gap_at": "near k = (0, 0.17, 0.5)", "band_gap_with_spin_orbit_eV": 1.43, "least_direct_gap_with_spin_orbit_eV": 1.69}, "ground_state": {"method": "r²SCAN+rVV10", "program": "dft", "energy_above_hull_meV_per_atom": 18, "band_gap_eV": 1.11, "band_gap_with_spin_orbit_eV": 1.1, "magnetic_order": "none"}, "run_times": {"this_property": ["HSE06 single point with band energies, 2 runs (9 atoms): 16 s (12 k-points, bands at 3 k-points) and 74 s (72 k-points, bands at 9 k-points) on 16 vCPUs (Intel Xeon).", "HSE06+SOC single point with band energies (9 atoms, 12 k-points, bands at 3 k-points): 2.6 min on 16 vCPUs (Intel Xeon).", "Together these used 65 vCPU-minutes."]}}